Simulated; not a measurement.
{"formula": "LaPmO2Br2", "space_group": "P4mm", "property": "band gap", "method": {"name": "HSE06, without phonons or spin–orbit coupling", "program": "our DFT code", "known_error": "In our tests on crystals other than halides to which it gave 4 to 6 eV, HSE06 missed 14 measured band gaps by 0.4 eV on average, nearly always too narrow, and 28 edges of absorption by as much, either way."}, "notes": ["Real 4f levels can lie within the gap, and absorb light below it.", "The remaining notes are on the crystal's structure and ground state.", "Pm is calculated as trivalent, with its 4f electrons held in the core, so their moment and levels are left out. Its PAW file is pslibrary's, regenerated with an added f projector that was set by agreement with VASP."], "caution": "The crystal's structure or ground state is in some doubt; see the notes after the results.", "structure": {"cell": {"a": 4.077, "c": 7.449}, "sites": [["La", "1a", 0, 0, 0], ["Pm", "1b", 0.5, 0.5, 0.3172], ["O", "2c", 0.5, 0, 0.1637], ["Br", "1a", 0, 0, 0.518], ["Br", "1b", 0.5, 0.5, 0.796]], "relaxed_in": "r²SCAN+rVV10", "starting_structure": "a calculated one from the Open Quantum Materials Database"}, "values": {"band_gap_eV": 5.35, "gap_type": "direct", "valence_top_at": "Γ", "conduction_bottom_at": "Γ", "least_direct_gap_eV": 5.35}, "ground_state": {"method": "r²SCAN+rVV10", "program": "our DFT code", "energy_above_hull_meV_per_atom": 5, "band_gap_eV": 4.37, "magnetic_order_without_4f_moments": "none"}, "notes_on_the_results": {"notes": ["The remaining notes are on the crystal's structure and ground state.", "The crystal's strongest bonds, judged by their lengths, formed layers before its relaxation, and now form a three-dimensional network."]}, "run_times": {"this_property": ["Our DFT code, HSE06 single point with band energies (6 atoms, 75 k-points, bands at 2 k-points): 26 s on 16 vCPUs (Intel Xeon)."]}}